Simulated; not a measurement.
{"material": "amorphous Al₀.₈Ga₀.₂O₁.₅ on Si", "family": "amorphous insulators on silicon, germanium and other cubic channels", "design": {"channel": "Si", "host": "Al", "guest": "Ga", "share": 0.2, "nitrogen": 0}, "what": "one cell of amorphous Al₀.₈Ga₀.₂O₁.₅", "formula": "Al40Ga10O75", "method": "Quenched from the melt with the learned potential PET-MAD, which also gave the vibrations, and relaxed with its cell in r²SCAN (our DFT code). The gap with vibrations is from one snapshot, so its difference from the gap at rest is noisy. A gap is at Γ. It passes over one filled level for every 20 anions, and up to as many empty ones that are spread over fewer than ten atoms. Our DFT code is version 0.2.0, and VASP is version 6.6.1, in our patched build r10. PET-MAD gives forces in two ways, as the gradient of its energy and by a quicker direct prediction, which needn't agree with it. This cell was quenched with the gradient, and the glasses in the method's own check against measurements with the direct forces. The optical permittivity is from r²SCAN in VASP.", "check_against_measurements": {"summary": "This method failed its check, against internal photoemission from one group on 12 channels and photoemission from seven groups on silicon. Between channels, a change in the insulator's conduction edge over the channel's valence edge was 0.68 eV off (root mean square), where 0.5 was allowed and predicting no change gives 0.70. A change of insulator was 0.69 eV off for electrons, against 0.64, and 0.87 for holes, against 0.92. Without silica, both were about twice as far off as predicting no change. Against internal photoemission, the conduction edges of insulators other than silica lay 0.5 eV too low on silicon, on average, and 0.5 eV too high on germanium. Barriers for holes were 0.7 eV too high on average, and Al₂O₃'s and HfO₂'s on silicon 0.9 to 2.3 eV too high. Nine of the alloy channels weren't compared, SiGe among them. The channel's gap, which the barrier for electrons subtracts, is unchecked, as are the density, the permittivity and the bonds.", "properties": {}}, "caveats": ["By our own rule, a cell is partly crystallised if its cations' strongest Bragg peak is over half a perfect crystal's. Glassy ones have 0.15 to 0.4 of it, and some lie between.", "The hybrid's gaps of these glasses can miss those of real films by about 2 eV either way. Silica's is 9.9 eV against a measured 8.9 (Afanas'ev and Stesmans, 2000)."], "quench_ps": 13.8, "partly_crystallised": false, "density_g_cm3": 3.614, "optical_permittivity_zz": 2.951, "gap_ev": {"r2scan": 3.768, "hse06": 4.879, "dielectric_dependent_pbe0": 6.533, "dielectric_dependent_pbe0_with_vibrations": 6.38}, "cations": {"Al": {"anions_around": 4.625, "median_bond_angstrom": 1.827}, "Ga": {"anions_around": 4.5, "median_bond_angstrom": 1.887}}, "largest_force_left_ev_angstrom": 0.052, "structure_from_learned_potential": {"lattice_angstrom": [[11.127, 0.0, 0.0], [0.0, 11.127, 0.0], [0.0, 0.0, 11.127]], "sites_fractional": [["Ga", 0.7702, 0.6565, 0.4561], ["O", 0.1058, 0.2393, 0.5818], ["O", 0.9722, 0.7036, 0.2255], ["O", 0.9263, 0.3761, 0.878], ["O", 0.4926, 0.97, 0.0873], ["O", 0.3111, 0.5258, 0.974], ["O", 0.7971, 0.5994, 0.1099], ["Al", 0.8573, 0.3455, 0.7389], ["O", 0.6849, 0.5494, 0.3644], ["O", 0.7216, 0.0534, 0.0588], ["O", 0.3419, 0.3474, 0.131], ["O", 0.8155, 0.1712, 0.219], ["O", 0.0959, 0.6585, 0.6057], ["O", 0.6928, 0.6485, 0.5961], ["Al", 0.0628, 0.7292, 0.9436], ["O", 0.068, 0.8651, 0.8627], ["Al", 0.1617, 0.9875, 0.821], ["Al", 0.5518, 0.6858, 0.1287], ["Ga", 0.7838, 0.1121, 0.599], ["Ga", 0.1906, 0.3212, 0.1939], ["O", 0.9269, 0.6254, 0.4381], ["Al", 0.1749, 0.5879, 0.7182], ["Al", 0.9121, 0.2981, 0.2373], ["Al", 0.2706, 0.9182, 0.3931], ["Al", 0.6357, 0.3797, 0.8907], ["Ga", 0.5951, 0.1642, 0.3504], ["Al", 0.0936, 0.824, 0.5892], ["O", 0.7359, 0.516, 0.9079], ["O", 0.8873, 0.4491, 0.2833], ["Al", 0.4128, 0.6059, 0.8759], ["Al", 0.4123, 0.7798, 0.533], ["Al", 0.6894, 0.6708, 0.9245], ["O", 0.3254, 0.9953, 0.809], ["O", 0.3562, 0.7636, 0.8885], ["Ga", 0.3039, 0.7939, 0.0444], ["Ga", 0.2348, 0.3137, 0.6814], ["Al", 0.3589, 0.0673, 0.0717], ["O", 0.6907, 0.7914, 0.0412], ["O", 0.9092, 0.7581, 0.9675], ["O", 0.1761, 0.8577, 0.2763], ["Al", 0.8905, 0.8442, 0.8212], ["O", 0.608, 0.0067, 0.3081], ["Al", 0.4235, 0.8771, 0.8029], ["O", 0.5269, 0.5258, 0.7717], ["Ga", 0.4233, 0.5101, 0.6342], ["O", 0.5147, 0.3785, 0.9925], ["Al", 0.8614, 0.4736, 0.0068], ["O", 0.5347, 0.1683, 0.724], ["O", 0.8978, 0.0467, 0.4943], ["O", 0.1689, 0.0471, 0.4351], ["Al", 0.174, 0.5443, 0.0702], ["Al", 0.3638, 0.3296, 0.4173], ["O", 0.0907, 0.6129, 0.8438], ["Al", 0.1781, 0.0959, 0.588], ["Al", 0.8708, 0.0428, 0.1382], ["O", 0.7139, 0.2404, 0.9373], ["O", 0.8877, 0.4588, 0.6352], ["O", 0.4243, 0.8673, 0.4004], ["O", 0.3394, 0.0086, 0.2475], ["Al", 0.6262, 0.9393, 0.0035], ["O", 0.0151, 0.5225, 0.0216], ["O", 0.0333, 0.2899, 0.1387], ["Al", 0.0133, 0.0769, 0.3904], ["Al", 0.0697, 0.4473, 0.881], ["O", 0.0087, 0.8595, 0.4513], ["O", 0.1274, 0.1348, 0.8542], ["O", 0.7281, 0.955, 0.6171], ["O", 0.0173, 0.0092, 0.2387], ["Al", 0.01, 0.5505, 0.3065], ["Al", 0.6522, 0.8736, 0.7299], ["O", 0.8511, 0.1845, 0.7327], ["O", 0.3872, 0.1732, 0.9586], ["O", 0.6026, 0.7824, 0.2514], ["O", 0.5863, 0.2568, 0.2058], ["O", 0.1461, 0.4982, 0.2192], ["Al", 0.8479, 0.7484, 0.1149], ["O", 0.1713, 0.352, 0.9654], ["O", 0.4101, 0.7585, 0.1606], ["Al", 0.3899, 0.1564, 0.794], ["O", 0.3044, 0.1597, 0.6515], ["Al", 0.1829, 0.997, 0.1873], ["O", 0.3527, 0.3257, 0.7999], ["O", 0.2264, 0.2897, 0.355], ["Al", 0.7063, 0.2201, 0.1], ["O", 0.5379, 0.6506, 0.9692], ["O", 0.7385, 0.7567, 0.7998], ["O", 0.936, 0.8272, 0.6644], ["Ga", 0.5544, 0.2524, 0.5894], ["O", 0.4938, 0.8299, 0.6655], ["Al", 0.8646, 0.8929, 0.538], ["O", 0.4645, 0.2107, 0.4463], ["O", 0.1249, 0.9701, 0.6632], ["Al", 0.4922, 0.3924, 0.1626], ["O", 0.2047, 0.1458, 0.1235], ["O", 0.5801, 0.5297, 0.1715], ["Al", 0.472, 0.8996, 0.2447], ["O", 0.166, 0.7052, 0.0588], ["O", 0.2534, 0.8256, 0.5318], ["O", 0.3225, 0.3983, 0.5573], ["O", 0.1294, 0.4347, 0.7263], ["O", 0.7805, 0.3719, 0.1124], ["O", 0.2427, 0.9474, 0.0427], ["O", 0.8355, 0.8914, 0.2018], ["O", 0.9361, 0.1092, 0.0052], ["Al", 0.707, 0.8847, 0.3028], ["Al", 0.0202, 0.8357, 0.2961], ["O", 0.7719, 0.8207, 0.4285], ["Al", 0.3467, 0.3461, 0.9631], ["Al", 0.0975, 0.3152, 0.4453], ["O", 0.5655, 0.9258, 0.8566], ["Al", 0.819, 0.1214, 0.8891], ["O", 0.9898, 0.2322, 0.3668], ["O", 0.8014, 0.9717, 0.8459], ["O", 0.4502, 0.6258, 0.5034], ["Ga", 0.6714, 0.512, 0.6725], ["O", 0.6879, 0.2006, 0.4968], ["O", 0.6971, 0.3644, 0.7388], ["Ga", 0.0875, 0.1981, 0.9993], ["Al", 0.7393, 0.498, 0.2175], ["Al", 0.5393, 0.5221, 0.4186], ["O", 0.5621, 0.4259, 0.554], ["O", 0.3263, 0.6072, 0.7271], ["Al", 0.9921, 0.544, 0.5557], ["O", 0.0742, 0.4671, 0.4445], ["O", 0.4513, 0.4271, 0.3292]]}, "structure_after_r2scan": {"lattice_angstrom": [[11.138, 0.11, 0.156], [0.11, 11.03, 0.088], [0.156, 0.088, 11.135]], "sites_fractional": [["Ga", 0.7619, 0.6654, 0.455], ["O", 0.1052, 0.24, 0.5834], ["O", 0.9731, 0.7025, 0.2282], ["O", 0.9283, 0.3749, 0.8779], ["O", 0.5015, 0.9683, 0.0746], ["O", 0.312, 0.5256, 0.9754], ["O", 0.8016, 0.5971, 0.115], ["Al", 0.8543, 0.3453, 0.7433], ["O", 0.6824, 0.5546, 0.3683], ["O", 0.723, 0.0553, 0.064], ["O", 0.3416, 0.3464, 0.1322], ["O", 0.8149, 0.1671, 0.2264], ["O", 0.0904, 0.6601, 0.6048], ["O", 0.6833, 0.6689, 0.6008], ["Al", 0.0695, 0.7348, 0.9414], ["O", 0.0736, 0.8714, 0.863], ["Al", 0.1664, 0.9917, 0.8186], ["Al", 0.5553, 0.6876, 0.1281], ["Ga", 0.7723, 0.1066, 0.6104], ["Ga", 0.1893, 0.3168, 0.1945], ["O", 0.9191, 0.6294, 0.4421], ["Al", 0.1734, 0.5886, 0.714], ["Al", 0.9098, 0.296, 0.2404], ["Al", 0.2706, 0.917, 0.3873], ["Al", 0.6387, 0.3815, 0.8959], ["Ga", 0.5957, 0.1638, 0.3522], ["Al", 0.0927, 0.8281, 0.5893], ["O", 0.737, 0.512, 0.9172], ["O", 0.8845, 0.4474, 0.291], ["Al", 0.4137, 0.6069, 0.8764], ["Al", 0.4055, 0.7777, 0.527], ["Al", 0.6893, 0.667, 0.9266], ["O", 0.3305, 0.9979, 0.8081], ["O", 0.3552, 0.7633, 0.8872], ["Ga", 0.3059, 0.7911, 0.0458], ["Ga", 0.2334, 0.3147, 0.6815], ["Al", 0.3649, 0.0635, 0.0664], ["O", 0.6938, 0.7866, 0.0391], ["O", 0.9154, 0.759, 0.9679], ["O", 0.1786, 0.8569, 0.2736], ["Al", 0.885, 0.843, 0.8233], ["O", 0.6035, 0.0078, 0.3042], ["Al", 0.427, 0.8756, 0.8003], ["O", 0.5293, 0.5374, 0.7682], ["Ga", 0.4242, 0.5095, 0.6363], ["O", 0.5132, 0.3816, 0.9928], ["Al", 0.8633, 0.4704, 0.0117], ["O", 0.5382, 0.166, 0.7214], ["O", 0.8943, 0.0502, 0.5031], ["O", 0.17, 0.0475, 0.4325], ["Al", 0.1714, 0.542, 0.0699], ["Al", 0.3591, 0.3321, 0.4173], ["O", 0.0953, 0.615, 0.845], ["Al", 0.1834, 0.0981, 0.5839], ["Al", 0.8725, 0.0419, 0.1396], ["O", 0.7176, 0.2441, 0.9438], ["O", 0.8732, 0.4692, 0.6406], ["O", 0.4237, 0.8681, 0.3956], ["O", 0.3418, 0.0094, 0.2391], ["Al", 0.6436, 0.9391, 0.9831], ["O", 0.0146, 0.5198, 0.0214], ["O", 0.0321, 0.2899, 0.1401], ["Al", 0.0112, 0.0711, 0.3946], ["Al", 0.0696, 0.4486, 0.8808], ["O", 0.0087, 0.8651, 0.4498], ["O", 0.131, 0.1408, 0.8517], ["O", 0.7269, 0.944, 0.6254], ["O", 0.0167, 0.0072, 0.2396], ["Al", 0.0056, 0.5497, 0.3092], ["Al", 0.6453, 0.8295, 0.7054], ["O", 0.8469, 0.1815, 0.7376], ["O", 0.3879, 0.1751, 0.9549], ["O", 0.6057, 0.7823, 0.2502], ["O", 0.5856, 0.2594, 0.2086], ["O", 0.1411, 0.4953, 0.2199], ["Al", 0.8504, 0.7463, 0.1138], ["O", 0.1738, 0.3539, 0.9641], ["O", 0.4124, 0.76, 0.1614], ["Al", 0.3917, 0.1582, 0.7911], ["O", 0.3068, 0.1613, 0.6487], ["Al", 0.1841, 0.9982, 0.1841], ["O", 0.3543, 0.3302, 0.7954], ["O", 0.2247, 0.2901, 0.3572], ["Al", 0.7079, 0.2182, 0.1062], ["O", 0.5372, 0.6495, 0.9708], ["O", 0.7491, 0.7456, 0.8006], ["O", 0.9382, 0.8349, 0.6672], ["Ga", 0.5507, 0.2544, 0.587], ["O", 0.4847, 0.8213, 0.6575], ["Al", 0.8637, 0.8946, 0.5389], ["O", 0.4634, 0.214, 0.4472], ["O", 0.1325, 0.9716, 0.662], ["Al", 0.49, 0.3943, 0.1624], ["O", 0.2052, 0.1471, 0.1212], ["O", 0.5824, 0.5289, 0.1747], ["Al", 0.4758, 0.9019, 0.2379], ["O", 0.1662, 0.7051, 0.0592], ["O", 0.2486, 0.8215, 0.5247], ["O", 0.3229, 0.4019, 0.5573], ["O", 0.1232, 0.4364, 0.7231], ["O", 0.7857, 0.3679, 0.1208], ["O", 0.2462, 0.9476, 0.0405], ["O", 0.837, 0.8896, 0.1976], ["O", 0.9398, 0.1107, 0.0075], ["Al", 0.7062, 0.8873, 0.2973], ["Al", 0.0225, 0.8346, 0.2947], ["O", 0.7714, 0.8302, 0.4262], ["Al", 0.3481, 0.3473, 0.9625], ["Al", 0.0923, 0.3134, 0.4457], ["O", 0.5736, 0.9023, 0.8428], ["Al", 0.8214, 0.1219, 0.897], ["O", 0.9898, 0.2293, 0.3683], ["O", 0.7966, 0.9689, 0.8695], ["O", 0.4468, 0.625, 0.5], ["Ga", 0.6751, 0.5165, 0.6685], ["O", 0.6854, 0.1953, 0.4978], ["O", 0.6946, 0.3677, 0.7434], ["Ga", 0.0895, 0.2005, 0.9992], ["Al", 0.7398, 0.4973, 0.2231], ["Al", 0.5344, 0.5224, 0.4138], ["O", 0.5666, 0.4294, 0.5532], ["O", 0.3233, 0.6064, 0.7273], ["Al", 0.9859, 0.5484, 0.559], ["O", 0.0668, 0.4668, 0.4483], ["O", 0.4465, 0.43, 0.3281]]}, "run_times": ["r²SCAN and HSE06 on the channel's crystal in our DFT code (8 atoms): 26 s on 16 vCPUs (Intel Xeon).", "melt and quench of the insulator on the channel with PET-MAD, 10 runs (239 atoms): 828 to 1,160 s each on 16 vCPUs (AMD EPYC, Intel Xeon).", "r²SCAN relaxation of the stack in our DFT code, 10 runs (239 atoms): 98 to 275 s each on 16 vCPUs (AMD EPYC, Intel Xeon).", "melt, quench and vibrations of the glass with PET-MAD, on its energy's gradient, 6 runs (125 atoms): 4,374 to 4,922 s each on 4 vCPUs (AMD EPYC).", "r²SCAN relaxation of the glass in our DFT code, 6 runs (125 atoms): 120 to 239 s each on 16 vCPUs (AMD EPYC, Intel Xeon).", "levels of the glass in our DFT code, once with HSE06 and twice with dielectric-dependent PBE0, 6 runs (125 atoms): 197 to 391 s each on 16 vCPUs (AMD EPYC, Intel Xeon)."]}